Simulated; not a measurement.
{"formula": "Sc6FeBi2", "space_group": "P-62m", "property": "magnetic ordering temperature, exchange couplings and magnons", "method": {"name": "r²SCAN linear response, with a classical Monte Carlo", "program": "The DFT code and UppASD 6.0.2"}, "notes": ["The spins are turned slightly, with all the electrons free to relax, and the energy is mapped on E = −Σ J e·e over pairs of unit vectors, so a positive J favours parallel spins.", "The Curie–Weiss temperature is much rougher than an ordering temperature, and can have the wrong sign where couplings compete.", "A coupling's neighbours are the number of such pairs that an atom of its first site has, on average.", "An element's sites are numbered as they come in the structure.", "The values leave out spin–orbit coupling.", "The remaining notes are on the crystal's structure and ground state.", "r²SCAN puts the magnetic metals Cr, Fe and Co too low in energy beside many of their compounds, so one that has been made can seem unstable, most of all where that element is among its competing phases.", "r²SCAN can give a metal moments that are too large, or that the real one lacks, and can choose the wrong order."], "caution": "Some of these results are doubtful; see the notes after them.", "values": {"curie_temperature_K": 181, "mean_field_temperature_K": 237, "curie_weiss_temperature_K": 237, "model_keeps_the_order": true, "magnon_bandwidth_meV": 96, "mean_spins_by_hirshfeld_partitioning_μB": {"Fe": 2.21}, "chief_couplings": [{"pair": "Fe–Fe", "distance_Å": 3.98, "neighbours": 2, "J_meV": 11.7}, {"pair": "Fe–Fe", "distance_Å": 7.97, "neighbours": 2, "J_meV": 5.1}, {"pair": "Fe–Fe", "distance_Å": 8.72, "neighbours": 12, "J_meV": 2.4}, {"pair": "Fe–Fe", "distance_Å": 11.12, "neighbours": 12, "J_meV": 0.21}, {"pair": "Fe–Fe", "distance_Å": 11.95, "neighbours": 2, "J_meV": 1.1}]}, "structure": {"cell": {"a": 7.759, "c": 3.985}, "sites": [["Sc", "3f", 0.3849, 0, 0], ["Sc", "3g", 0.7674, 0, 0.5], ["Fe", "1a", 0, 0, 0], ["Bi", "2d", "1/3", "2/3", 0.5]], "relaxed_in": "r²SCAN", "starting_structure": "a calculated one, made by putting other elements into a structure from the Materials Project or the Crystallography Open Database and relaxing it with the learned potential PET-OMat"}, "ground_state": {"method": "r²SCAN", "program": "dft", "energy_above_hull_meV_per_atom": 11, "magnetic_order": "ferromagnetic", "kind_of_order_is_decided_in_this_method": false}, "notes_on_the_results": {"notes": ["In this calculation it is a metal. The moments on Sc1 (0.10 μB) and Sc2 (0.36 μB) count as induced, and not as spins. Induced moments are by Hirshfeld's partitioning. The spins of Fe are given the atoms' own moments, by Hirshfeld's partitioning, since the DFT code's figure for the moment that turns with each is much smaller, or of the other sign. The magnons depend on that choice, and are rough.", "All of one atom's couplings add up to: Fe +61.3 meV. The model fades them out between 12 and 24 Å, and each sum is of the faded ones, though the chief couplings are given whole.", "In the model this order is stable against every small turn, so no spiral, canting or other order lies lower.", "The magnons are from linear spin-wave theory without anisotropy, and the stiffness D of ħω = Dq² is 926 meV Å², the geometric mean of three principal values that run from 620 to 2000. That is an exchange stiffness A of 1.5 pJ/m. The stiffness is for the crystal's own net moment, which is 0.37 times the sum of the model's spins. With the two so far apart, neither stiffness is given as a value. The higher magnons would be broadened by the electrons' spin flips.", "The response is on a k-mesh of 637 points, with a smearing of 0.1 eV.", "A metal's distant couplings converge slowly. In our test on 142 metals of up to 16 atoms, by the force theorem, a k-mesh 1.5 times as fine, with the couplings faded out by 36 Å, changed the mean-field temperature by a median 1%. It changed those stiffnesses and magnon speeds that we would give as values by a median 3%, and one in ten by over 14%, and it reversed the order's stability against small turns in 9 of the metals.", "The remaining notes are on the crystal's structure and ground state.", "The magnetic order is undecided, since the lowest states are too close to rank with confidence."]}, "run_times": {"this_property": ["r²SCAN single point (9 atoms, 112 k-points, spin-polarised, light settings): 20 s on 4 vCPUs (AMD EPYC).", "r²SCAN single point with exchange couplings (9 atoms, 637 k-points, spin-polarised): 7.1 min on 16 vCPUs (Intel Xeon).", "UppASD, classical Heisenberg Monte Carlo temperature scan with the model's ground state and spin waves (1 spin and 144 couplings per cell, supercells of some thousands of spins): 1.9 min on 2 vCPUs (AMD EPYC).", "Together these used 2.0 vCPU-hours."]}}